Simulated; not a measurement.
{"what": "Modifying a surface, as before an etch: added HBr, on bare bixbyite Y₂O₃(111)", "coverage": "12 HBr molecules in the cell, which is 6.2 per nm², or 12 for each (1×1) cell of the unreconstructed face", "series": "The coverage changes, through 1, 3, 6, 9, 12 and 18 in the cell.", "method": "Plane-wave PAW DFT in our DFT code, with a smooth cutoff centred on 570 eV, a Γ-centred 2×2 mesh, a dipole correction, and Gaussian smearing of 0.02 eV, extrapolated to zero. Slabs and gases were relaxed in r²SCAN+rVV10. RPBE, rev-vdW-DF2 and HSE06 are single points on the r²SCAN+rVV10 structures and lattice, and of those only rev-vdW-DF2 has dispersion. The cell keeps the untreated lattice, so a modified layer can be strained. Energies have no zero-point, thermal or spin–orbit terms, and none is a barrier. Each slab's energy had a search for lower electronic states, spin-polarised ones included (a lighter one in HSE06). Each gas is the lowest of a few shapes, in each functional's own lowest spin, which needn't be the measured ground state.", "starting_surface": "Y₄₈O₇₂, over 194.0 Å². The slab was cut from the bulk crystal, with 3 trilayers, of which the lowest is held. Its back is bare and relaxed.", "search": "Basin hopping with short anneals, on the learned potentials PET-MAD-XS and PET-MAD-S (1.6), which have no spin, tried 12,991 structures, with the added atoms on the surface, in its bonds and beneath it. From the lowest, 200 more were tried on another learned potential. The lowest structures at a neighbouring coverage (after a further search) and with other added elements were also tried here, first on a learned potential. The structure shown was missed by this coverage's own search, and found by a further search from a neighbouring coverage's lowest. The surface's own atoms could move, but none was added or lost. A structure didn't count if a molecule had come off (but for a hydride that hydrogen bonds hold), if two like added atoms had bonded, if one lay among the held atoms, or if it stood over 6 Å above the starting top. DFT calculated 25 of them and relaxed 22, with PET-MAD-S choosing the optimiser's steps. The lowest in this cell needn't be the real surface's form, nor one that it can reach.", "known_errors": "This surface's values haven't been checked against measurements. On elemental metals, r²SCAN+rVV10 overbound 14 measured adatoms by a mean 12% of their bonds (0.41 eV), and RPBE erred by 5%. Against nine measured enthalpies of reactions among main-group gases, the bare electronic energies were off by a mean 2% (0.16 eV) in r²SCAN+rVV10, 8% in RPBE, 5% in rev-vdW-DF2 and 2% in HSE06. Against four of tungsten's fluorides, which also lack spin–orbit coupling, r²SCAN+rVV10 overbound by a mean 7% (0.9 eV). Removal energies haven't been checked against measurements, and aren't etch rates. They can jump by several eV between coverages, with how well the hole heals. Of about 1,600 whose remaining atoms another calculation also reached, a fifth were over 10% lower with the rest in its lowest known form. RPBE's removal energies can be far below the others'. In one test each on Si, TiN and HfO₂, relaxing the slabs in RPBE at its own volume raised them by 1, 5 and 19% (up to 0.65 eV), which closed under a fifth of that difference. A second search, twice as hard and from another seed, ended over 0.05 eV a cell above or below the first in 3 of 78 plain overlayers, and in 33 of 76 rebuilt layers. Those 33 differed by a median 3% of the mean reaction energy (0.04 eV), and four by over 10%. On the same structures and one k-point, VASP differed from our DFT code by a mean 0.7% in both 173 reaction energies (0.01 eV) and 100 removal energies (0.03 eV). Lower structures can still have been missed. A rebuilt layer's shift of levels depends on the structure that its search ended in, which all the methods share. In 76 such layers a second search moved it by a mean 22% (0.24 eV) in r²SCAN+rVV10, and by up to 2 eV, with a change of sign. It moved 78 plain overlayers' shifts by a mean 4%, and seven of those by 0.05 to 0.5 eV.", "lowest_structure_in_r²SCAN+rVV10": "Back bonds broken in the cell: 12. Added atoms that lie beneath a neighbour, other than H on N, O or a halogen: 3. Atoms other than H, N, O, S and halogens that lie over 1.2 Å from the starting places that they best match: 1 Y (up to 3.2 Å; 1 lifted by over 1.5 Å, and at most 2.8). Still whole: 0 of the 12 HBr. New bonds among the surface's own atoms: 9 Y–O. Formed, and still on the surface: 2 H₂O (2 bonded to an atom of the surface).", "reaction_energies_eV (negative is downhill)": [{"reaction": "HBr(g) → HBr(surface, split or whole)", "mean_from_the_starting_surface": {"r²SCAN+rVV10": -2.26, "RPBE": -1.4, "rev-vdW-DF2": -1.97, "HSE06": -1.94}, "methods_on_its_sign": "they agree", "mean_from_9_to_12_in_the_cell": {"r²SCAN+rVV10": -0.91, "RPBE": -0.39, "rev-vdW-DF2": -0.75, "HSE06": -0.7}}], "taking_off_an_atom": {"about": "The energy to take one atom of the surface into the gas, alone or with ligands from within 5 Å. PET-MAD-S ranked up to 12 unlike atoms that have enough within that reach, mostly with only their own and the nearest others, and DFT relaxed what the easiest of those left behind. That had no further search, so each value is an upper bound on its reaction's energy in this cell. A lone atom was taken from a modified site. Bonds and moves are net changes, since a like atom can drop into the hole. Only these products were tried.", "from_this_surface": [{"leaves_as": "YBr₃(g)", "its_unpaired_electrons_in_r²SCAN+rVV10": 0, "energy_eV": {"r²SCAN+rVV10": 3.86, "RPBE": 2.03, "rev-vdW-DF2": 3.5, "HSE06": 2.85}, "methods_on_the_sign": "they agree", "bonds_cut": {"Y–O": 3, "Y–Br": 5}, "net_bonds_gained_by_the_rest": {"Y–O": 2}, "its_ligands": "It had 3 of its 3 ligands already.", "atoms_tried": 12, "largest_move_of_the_rest_Å": 4.19, "with_the_rest_in_its_lowest_known_form": {"about": "Another calculation reached a lower structure of the remaining atoms, by taking YBr₃ off the surface with added HBr (12 in the cell), in another structure of that surface. Getting there from this one may take several hops, which weren't calculated.", "energy_eV": {"r²SCAN+rVV10": 3.16, "RPBE": 1.82, "rev-vdW-DF2": 2.97, "HSE06": 2.39}}}, {"leaves_as": "H₂O(g)", "its_unpaired_electrons_in_r²SCAN+rVV10": 0, "energy_eV": {"r²SCAN+rVV10": 0.82, "RPBE": 0.29, "rev-vdW-DF2": 0.71, "HSE06": 0.56}, "methods_on_the_sign": "they agree", "bonds_cut": {"Y–O": 1}, "its_ligands": "It had 2 of its 2 ligands already.", "atoms_tried": 7, "largest_move_of_the_rest_Å": 1.24}]}, "the_modified_layer": {"about": "All in r²SCAN+rVV10, as means over each group. For the surface's own atoms, two numbers are the values before and after the modification. Bonds are judged by distance. A back bond joins two of the starting surface's atoms, other than H and terminal groups, and counts as broken once it's 25% longer or another atom has gone into it. ICOHP (more negative for a stronger covalent bond, and not a bond energy) and the bond order ICOBI come from our DFT code's own, still provisional projection, and compare only between bonds of the same elements. Bader's charges are left out where their basins are in doubt. Löwdin's depend on the projection, and show only trends. An H on an anion can lie near enough to Y to count as bonded to it, here and in the removals, which is only a contact.", "added_atoms": [{"atoms": "7 Br, bonded to 3 Y", "height_over_those_Å": 2.03, "Bader_charge_e": -0.75, "Löwdin_charge_e": -0.31, "Br–Y": {"length_Å": 2.989, "range_Å": [2.85, 3.22], "ICOHP_eV": -2.16, "ICOBI": 0.34}}, {"atoms": "2 Br, bonded to 3 Y, with at least one of those over 0.6 Å above it", "height_over_those_Å": 0.93, "Bader_charge_e": -0.76, "Löwdin_charge_e": -0.37, "Br–Y": {"length_Å": 3.089, "range_Å": [2.91, 3.31], "ICOHP_eV": -1.87, "ICOBI": 0.29}}, {"atoms": "1 Br, bonded to 1 Y", "height_over_those_Å": 2.33, "Bader_charge_e": -0.73, "Löwdin_charge_e": -0.49, "Br–Y": {"length_Å": 2.824, "ICOHP_eV": -3.12, "ICOBI": 0.58}}, {"atoms": "1 Br, bonded to 2 Y", "height_over_those_Å": 1.85, "Bader_charge_e": -0.73, "Löwdin_charge_e": -0.41, "Br–Y": {"length_Å": 3.011, "range_Å": [2.87, 3.15], "ICOHP_eV": -2.11, "ICOBI": 0.38}}, {"atoms": "1 Br, bonded to 4 Y, with at least one of those over 0.6 Å above it", "height_over_those_Å": 1.26, "Bader_charge_e": -0.74, "Löwdin_charge_e": -0.25, "Br–Y": {"length_Å": 3.064, "range_Å": [2.94, 3.28], "ICOHP_eV": -1.81, "ICOBI": 0.28}}, {"atoms": "12 H, bonded to 1 O", "height_over_those_Å": 0.67, "Bader_charge_e": 0.6, "Löwdin_charge_e": 0.4, "H–O": {"length_Å": 0.969, "ICOHP_eV": -9.16, "ICOBI": 0.77}}], "lowest_and_highest_added_atom_over_the_starting_top_Å": [-1.65, 4.27], "mean_distance_to_the_nearest_like_added_atom_Å": {"H": 2.45, "Br": 3.74}, "the_surface's_atoms": [{"atoms": "8 O, bonded to 1 H of the added atoms", "rise_Å": 0.23, "Bader_charge_e": [-1.45, -1.37], "change_of_Löwdin_charge_e": 0.02, "back_bonds_an_atom": {"before": 3.4, "kept": 3.0, "broken": 0.4}, "kept_back_bonds": {"to": "Y", "length_Å": [2.237, 2.37], "ICOHP_eV": [-4.06, -2.84], "ICOBI": [0.55, 0.345]}}, {"atoms": "2 lifted O, bonded to 2 H of the added atoms", "rise_Å": 3.39, "Bader_charge_e": [-1.46, -1.24], "change_of_Löwdin_charge_e": 0.1, "back_bonds_an_atom": {"before": 3.0, "kept": 0.5, "broken": 2.5, "new": {"Y": 0.5}}, "kept_back_bonds": {"to": "Y", "length_Å": [2.227, 2.384], "ICOHP_eV": [-4.15, -2.81], "ICOBI": [0.564, 0.334]}}, {"atoms": "5 Y, bonded to 1 Br of the added atoms", "rise_Å": -0.07, "Bader_charge_e": [2.2, 2.23], "change_of_Löwdin_charge_e": 0.0, "back_bonds_an_atom": {"before": 5.8, "kept": 5.4, "broken": 0.4, "new": {"O": 0.4}}, "kept_back_bonds": {"to": "O", "length_Å": [2.296, 2.328], "ICOHP_eV": [-3.53, -3.22], "ICOBI": [0.474, 0.419]}}, {"atoms": "6 Y, bonded to 2 Br of the added atoms", "rise_Å": 0.05, "Bader_charge_e": [2.18, 2.19], "change_of_Löwdin_charge_e": -0.09, "back_bonds_an_atom": {"before": 5.0, "kept": 4.5, "broken": 0.5, "new": {"O": 0.3}}, "kept_back_bonds": {"to": "O", "length_Å": [2.235, 2.28], "ICOHP_eV": [-4.0, -3.5], "ICOBI": [0.552, 0.46]}}, {"atoms": "4 Y, bonded to 3 Br of the added atoms", "rise_Å": -0.01, "Bader_charge_e": [2.19, 2.17], "change_of_Löwdin_charge_e": -0.15, "back_bonds_an_atom": {"before": 5.0, "kept": 4.0, "broken": 1.0}, "kept_back_bonds": {"to": "O", "length_Å": [2.253, 2.235], "ICOHP_eV": [-3.87, -3.83], "ICOBI": [0.538, 0.52]}}, {"atoms": "1 lifted Y, bonded to 5 Br of the added atoms", "rise_Å": 2.83, "Bader_charge_e": [2.18, 2.19], "change_of_Löwdin_charge_e": -0.1, "back_bonds_an_atom": {"before": 5.0, "kept": 2.0, "broken": 3.0, "new": {"O": 1.0}}, "kept_back_bonds": {"to": "O", "length_Å": [2.205, 2.259], "ICOHP_eV": [-4.36, -3.94], "ICOBI": [0.604, 0.528]}}], "broken_back_bonds_in_the_cell": 12}, "levels_eV": {"about": "The edges are the highest filled and lowest empty levels on the mesh, from the vacuum over the top face. The whole slab's are often states of its untreated back, so the upper half's take only levels with a third or more of their weight above about the starting slab's middle, and can jump by 1 eV or more as a level crosses that share. They are a thin slab's, which may be surface states, and aren't the bulk's ionisation energy or electron affinity.", "edges": {"r²SCAN+rVV10": {"before": {"whole_slab": [-5.7, -2.19], "upper_half": [-5.7, -2.19]}, "after": {"whole_slab": [-6.73, -3.26], "upper_half": [-6.93, -2.58]}}, "HSE06": {"before": {"whole_slab": [-6.37, -1.99], "upper_half": [-6.37, -1.99]}, "after": {"whole_slab": [-7.41, -3.08], "upper_half": [-7.43, -2.11]}}}, "rise_of_the_vacuum_level_over_the_held_atoms'_potential": {"r²SCAN+rVV10": 1.07, "RPBE": 1.09, "rev-vdW-DF2": 0.94, "HSE06": 1.08}}, "other_structures": {"others_that_r²SCAN+rVV10_relaxed_to_within_0.01_to_0.2_eV_a_cell": 3, "some_with_other_sites_or_bonds (which needn't be the next lowest)": [{"r²SCAN+rVV10_energy_above_this_one_eV_a_cell": 0.66, "added_atoms": "11 H bonded to 1 O; 10 Br bonded to 3 Y; 1 Br bonded to 1 H; 1 Br bonded to 1 Y; 1 H bonded to 1 Br. Broken bonds of the surface's own: 10. New ones: 8."}, {"r²SCAN+rVV10_energy_above_this_one_eV_a_cell": 0.87, "added_atoms": "12 H bonded to 1 O; 7 Br bonded to 3 Y; 2 Br bonded to 1 Y; 2 Br bonded to 2 Y; 1 Br bonded to 4 Y, with at least one of those over 0.6 Å above it. Broken bonds of the surface's own: 11. New ones: 10."}, {"r²SCAN+rVV10_energy_above_this_one_eV_a_cell": 1.4, "added_atoms": "12 H bonded to 1 O; 5 Br bonded to 2 Y; 5 Br bonded to 3 Y; 2 Br bonded to 1 Y. Broken bonds of the surface's own: 6. New ones: 3."}]}, "structure": {"about": "Relaxed in r²SCAN+rVV10, in Cartesian Å, and without its 49 deepest atoms.", "cell": [[14.966, 0.0, 0.0], [-7.483, 12.961, 0.0], [0.0, 0.0, 28.0]], "added": ["Br -3.55 11.21 14.30", "H -5.46 9.58 14.25", "H 3.61 0.34 13.30", "H 8.49 8.83 13.29", "H 2.24 0.97 12.95", "Br 7.46 12.77 12.52", "H -0.21 2.16 11.13", "Br 1.73 5.31 11.12", "H 3.66 1.79 11.10", "Br 5.49 5.46 11.09", "Br 7.50 2.07 11.08", "Br 9.48 5.44 11.08", "Br 11.58 2.14 11.08", "Br 2.05 11.76 11.07", "H 5.78 11.71 11.05", "Br -3.77 8.75 11.05", "H -1.71 5.22 11.03", "H 3.78 8.83 11.02", "Br 0.02 8.59 10.98", "Br -2.11 11.92 10.95", "Br 7.58 9.09 10.79", "H 9.57 8.30 9.08", "H -4.54 10.63 9.01", "H 8.27 10.69 8.39"], "others": ["O 8.86 9.69 13.53", "O 3.04 0.61 12.55", "Y -5.15 11.23 11.98", "O 0.00 2.19 10.19", "O 3.62 2.08 10.17", "O 5.68 11.80 10.09", "O -1.74 5.27 10.07", "O 3.78 8.77 10.05", "O -5.49 12.03 10.03", "Y 0.11 0.04 9.38", "Y 1.88 3.19 9.22", "Y 3.89 12.96 9.20", "Y 7.48 6.46 9.11", "Y 5.53 3.20 9.10", "Y 9.36 3.19 9.08", "Y -3.59 6.28 9.02", "Y 7.47 0.02 9.00", "Y 3.79 6.59 9.00", "Y -1.83 9.75 8.99", "Y 1.94 9.66 8.96", "Y -0.06 6.42 8.94", "Y 3.65 0.12 8.83", "Y 5.53 9.76 8.82", "Y -1.76 3.23 8.82", "O 7.46 4.30 8.68", "O 0.09 10.81 8.55", "O 5.72 7.57 8.55", "O 11.22 4.16 8.54", "O 5.63 1.10 8.53", "O -1.91 7.65 8.52", "O 1.82 7.45 8.51", "O 9.47 7.56 8.46", "O 9.48 0.96 8.43", "O 3.59 4.36 8.40", "O -3.84 10.68 8.33", "O 0.23 4.25 8.26", "O 3.69 11.02 8.25", "O 13.12 1.00 8.15", "O 1.75 1.20 8.10", "O 7.45 11.06 8.01", "O 7.54 6.40 6.93", "O 5.66 3.28 6.91", "O 9.27 3.27 6.90", "O 11.33 6.26 6.78", "O 7.29 0.01 6.75", "O 3.88 6.69 6.75", "O -1.76 9.88 6.70", "O 1.91 9.52 6.68", "O -0.21 6.53 6.66", "O -3.53 12.90 6.62", "O 5.45 9.55 6.61", "O -1.92 3.48 6.60", "Y 0.23 10.91 6.19", "Y -2.09 7.72 6.19", "Y 1.84 7.29 6.18", "Y 7.48 4.31 6.16", "Y 3.96 4.49 6.13", "Y 9.11 1.18 6.12", "Y 9.41 7.27 6.11", "Y -3.72 10.77 5.98", "Y 0.02 4.37 5.98", "Y 3.67 10.77 5.98", "Y 5.84 7.43 5.94", "Y 5.61 1.31 5.93", "Y 11.02 4.18 5.93", "Y 13.13 1.39 5.84", "Y 2.12 0.91 5.81", "Y 7.16 10.67 5.73", "O -5.82 11.64 5.46", "O 5.50 12.16 5.45", "O 0.28 2.09 5.45"]}, "run_times": ["r²SCAN+rVV10 relaxation of the starting surface in our DFT code, with other functionals' single points (120 atoms): 1,367 s on 16 vCPUs (Intel Xeon).", "r²SCAN+rVV10 relaxations of a gas in our DFT code, with other functionals' single points, 3 runs (2 to 4 atoms): 116 to 800 s each on 8 vCPUs (AMD EPYC).", "relaxations with the treatment undone, on the learned potential PET-MAD-S (1.6): 77 s on 16 vCPUs (AMD EPYC 9755).", "HSE06 single points in our DFT code, from r²SCAN+rVV10's states (120 atoms): 60 s on one H200.", "basin hopping on the learned potentials PET-MAD-XS and PET-MAD-S (1.6), 4 runs (144 atoms): 3,577 to 7,673 s each on 16 vCPUs (AMD EPYC, Intel Xeon).", "random changes to structures, with no calculation: 11 s on 4 vCPUs (Intel Xeon).", "relaxations with a learned potential, and not DFT, 5 runs (144 atoms): 1 to 28 s each on one shared H100.", "r²SCAN+rVV10 relaxations of a coverage's candidates in our DFT code, with other functionals' single points, 3 runs (144 atoms): 1,598 to 10,898 s each on 16 vCPUs (AMD EPYC, AMD EPYC 9755, Intel Xeon).", "r²SCAN+rVV10 relaxations of the surfaces that products leave behind, in our DFT code, with other functionals' single points (141 atoms): 6,950 s on 16 vCPUs (Intel Xeon Platinum 8259CL).", "HSE06 single points in our DFT code, from r²SCAN+rVV10's states (144 atoms): 197 s on one H100."]}